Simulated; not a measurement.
{"formula": "KLiPaTe3", "space_group": "Cmcm", "property": "magnetic ordering temperature, exchange couplings and magnons", "method": {"name": "r²SCAN+rVV10 fit to collinear orders' energies, with a classical Monte Carlo", "program": "The DFT code and UppASD 6.0.2", "known_error": "Our tests had too few crystals with such spins to give its error."}, "notes": ["The couplings are from the energies of collinear orders, with the relaxed crystal held. 12 runs were made, in cells of up to 24 atoms. The k-meshes have 24 to 81 points.", "The Curie–Weiss temperature is much rougher than an ordering temperature, and can have the wrong sign where couplings compete.", "With the same couplings, quantum spins S would have mean-field and Curie–Weiss temperatures (S + 1)/S times as large as these classical ones.", "The remaining notes are on the crystal's structure and ground state.", "Few compounds of Pa have been made, so a missing competing phase is likelier than usual.", "A partly filled 5f shell has several states in r²SCAN, and a calculation can end in one that is up to 0.1 eV per atom above the lowest, with another gap and another ranking of the magnetic orders.", "With moments on an open 5f shell, the gap in r²SCAN+rVV10 was typically one to two thirds of HSE06's in our tests, both without spin–orbit coupling, which may narrow them.", "With spin–orbit coupling a gap in r²SCAN+rVV10 is usually too narrow, so it needn't be nearer the real one than the gap without.", "r²SCAN+rVV10 can choose the wrong magnetic order, or give one to a crystal that really has none."], "caution": "Some of these results are doubtful; see the notes after them.", "structure": {"cell": {"a": 4.519, "b": 15.051, "c": 11.725}, "sites": [["K", "4c", 0, 0.2527, 0.25], ["Li", "4c", 0, 0.5343, 0.25], ["Pa", "4a", 0, 0, 0], ["Te", "4c", 0, 0.932, 0.25], ["Te", "8f", 0, 0.366, 0.5551]], "relaxed_in": "r²SCAN+rVV10", "starting_structure": "a calculated one from the Open Quantum Materials Database"}, "values": {"neel_temperature_K": null}, "ground_state": {"method": "r²SCAN+rVV10", "program": "dft", "energy_above_hull_meV_per_atom": 0, "magnetic_order": "antiferromagnetic"}, "notes_on_the_results": {"notes": ["Those differ slightly, which adds to the error of any difference between the runs, and can by itself fail a check.", "The fit is too poor for any of the figures below to be given as a value. Such a misfit comes from couplings of more than two spins, from orbitals that are filled differently in different orders, or from longer couplings than could be fitted.", "They are fitted to E = −Σ J e·e over pairs of unit vectors, so a positive J favours parallel spins. There are 4 couplings, out to 7.9 Å, which take in those of longer bonds. Of the couplings, 3 are too small to tell from none, and taken as none. The model lacks a coupling between spins two steps apart along a row of neighbours, at 9.0 Å, which no order in a merely doubled cell can show. The fit misses the energies by 35 meV per spin, where those energies span 110 meV per spin. The spins are Pa 1.0 μB, by the orders' net moments. Spin–orbit coupling is left out, and the functional describes the f moments of Pa badly, so what follows may be far from the truth.", "The chief couplings in meV, each with the first atom's number of such neighbours and how their spins lie: Pa–Pa −17.5 (2 at 5.86 Å, opposed).", "All of one atom's couplings add up to: Pa +35.0 meV. In such a sum each counts as positive where it favours this order. In the model, parallel spins lie 35 meV per spin above this order, with the structure held.", "In the model this order is stable against every small turn, so no spiral, canting or other order lies lower.", "In a classical Monte Carlo (UppASD) it orders at 3.9 K, against 135 K in mean field. Its couplings of over a twentieth of the strongest join the spins only into chains. The Monte Carlo's figure then rests on what little holds the order together, and on the shape of the sample that was simulated, so it isn't given as a value. Whether and where the real crystal orders would also depend on quantum fluctuations and on the anisotropy, which is left out. The Curie–Weiss temperature is −135 K for these classical spins.", "Magnons, by UppASD's linear spin-wave theory without anisotropy: their band is 70 meV wide, and long waves travel at 62 km/s in the fastest direction. The long waves' speed in the slowest direction couldn't be settled.", "The remaining notes are on the crystal's structure and ground state.", "The ground state's moments on protactinium are the spins alone, without the orbital moments that spin–orbit coupling brings. The real moments on protactinium, and their order, may be quite different, or they may vanish.", "The ground state's band edges weren't searched for again with spin–orbit coupling, so its gap with that may be too wide."]}, "run_times": {"this_property": ["r²SCAN+rVV10 single point, 5 runs (24 atoms, spin-polarised): from 25 s to 71 s (both of those: 24 k-points) on 16 vCPUs (Intel Xeon), summing to 3.6 min.", "r²SCAN+rVV10 single point, 7 runs (spin-polarised): from 54 s (12 atoms, 81 k-points) to 9.8 min (24 atoms, 40 k-points) on 16 vCPUs, summing to 28 min.", "UppASD, classical Heisenberg Monte Carlo temperature scan with the model's ground state and spin waves (4 spins and 4 couplings per cell, supercells of some thousands of spins): 20 s on 16 vCPUs (AMD EPYC).", "Together these used 8.5 vCPU-hours."]}}